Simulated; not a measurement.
{"formula": "Sr2NiMoO6", "space_group": "P2_1/c", "property": "relaxed structure and formation energy", "method": {"name": "r²SCAN+U (U = 2.4 eV on Ni and 2.7 eV on Mo)", "program": "dft", "known_error": "On oxides and halides with a U in our tests, it missed measured formation enthalpies by 0.03 eV per atom and volumes by 1% on average. Its competing phases and elements may have used any of our builds. Put on one zero, their energies agreed within 0.13 meV per atom in nine of ten, but about one magnetic run in fifty ended in another state."}, "notes": ["A learned potential took the relaxation's first steps, and DFT finished it. No distortion of lower symmetry was looked for, except any that an order of spins or orbitals brings, so the crystal may be unstable against one.", "The hull is built from a list of measured and predicted phases of these elements, in the same method. Most of those were relaxed by a learned potential and then loosely by DFT, which in a few left the potential's cell as it was.", "The energies of the metals with a U, and of O₂, F₂ and Cl₂, each have a shift that is fitted to measured formation enthalpies.", "A label such as O1 counts that element's sites, in the structure's order.", "The formation energy is relative to fcc Sr (ferromagnetic in r²SCAN, unlike the real metal; the moments lower that metal by about 8 meV per Sr atom), Ni's fitted energy, Mo's fitted energy and O₂'s fitted energy.", "Its gap is called direct or indirect in the zone of the magnetic cell, which is twice as large as the crystal's primitive cell and folds its bands.", "In our tests on oxides of divalent Mn or Ni, the gap in r²SCAN with a U was mostly too narrow, by up to 1.8 eV.", "r²SCAN+U can choose the wrong magnetic order, or give one to a crystal that really has none."], "structure": {"cell": {"a": 5.588, "b": 5.557, "c": 9.639, "beta": 125.39}, "sites": [["Sr", "4e", 0.2515, 0.0105, 0.7495], ["Ni", "2a", 0, 0, 0], ["Mo", "2d", 0.5, 0, 0.5], ["O", "4e", 0.2125, 0.0032, 0.2589], ["O", "4e", 0.2683, 0.7265, 0.024], ["O", "4e", 0.299, 0.2426, 0.024]], "relaxed_in": "r²SCAN+U (U = 2.4 eV on Ni and 2.7 eV on Mo)", "before_relaxation": {"source": "a calculated one from the Alexandria database", "space_group": "P2_1/c", "cell": {"a": 5.646, "b": 5.63, "c": 9.77, "beta": 125.28}, "sites": [["Sr", "4e", 0.2523, 0.0186, 0.7494], ["Ni", "2a", 0, 0, 0], ["Mo", "2d", 0.5, 0, 0.5], ["O", "4e", 0.2069, 0.0064, 0.2589], ["O", "4e", 0.2616, 0.718, 0.0266], ["O", "4e", 0.3105, 0.2334, 0.0271]]}}, "values": {"formation_energy_eV_per_atom": -2.495, "energy_above_hull_meV_per_atom": 0, "band_gap_eV": 2.65, "gap_is_direct": true, "least_direct_gap_eV": 2.65, "density_g_per_cm3": 5.8, "volume_Å3_per_atom": 12.2, "magnetic_order": "antiferromagnetic", "kind_of_order_is_decided_in_this_method": true, "net_moment_μB_per_formula_unit": 0.0, "dimensions_of_bonding": 3, "is_polar": false, "nearest_neighbours_Å": {"Mo–O": 1.91, "Ni–O": 2.05, "Sr–O": 2.55}, "neighbours": {"Sr": "12 O at 2.55 to 3.04 Å [SrO₁₂ cuboctahedron]", "Ni": "6 O at 2.05 Å [NiO₆ octahedron]", "Mo": "6 O at 1.91 Å [MoO₆ octahedron]", "O1": "1 Mo at 1.91 Å, 1 Ni at 2.05 Å (Mo–O–Ni 165°) and 4 Sr at 2.55 to 3.04 Å", "O2": "1 Mo at 1.91 Å, 1 Ni at 2.05 Å (Mo–O–Ni 167°) and 4 Sr at 2.59 to 3.04 Å", "O3": "1 Mo at 1.91 Å, 1 Ni at 2.05 Å (Mo–O–Ni 167°) and 4 Sr at 2.59 to 3.04 Å"}, "shortest_distances_of_other_pairs_Å": {"Sr–Ni": 3.35, "Sr–Mo": 3.36, "Sr–Sr": 3.92, "Ni–Mo": 3.93}, "lowest_mixture_of_other_formulas": [{"formula": "Sr3MoO6", "space_group": "P1", "share_of_atoms": 0.5, "formation_energy_eV_per_atom": -2.848, "structure_is_by_analogy": true}, {"formula": "SrMoO4", "space_group": "I4_1/a", "share_of_atoms": 0.3, "formation_energy_eV_per_atom": -2.678, "structure_is_from": "the Materials Project"}, {"formula": "NiO", "space_group": "Fm-3m", "share_of_atoms": 0.2, "formation_energy_eV_per_atom": -1.234, "structure_is_from": "the Materials Project"}], "energy_above_that_mixture_meV_per_atom": -21}, "measured": ["Measured at an unlisted temperature, in space group I4/m: a = 5.549 Å and c = 7.896 Å (Martínez-Lope et al., European Journal of Inorganic Chemistry, page 2839, 2003; COD 4031530). The relaxed volume is 0.4% larger. The relaxed crystal is less symmetric than the measured one: its cell's shape differs by strains of up to 0.4%, and its atoms are displaced by up to 0.23 Å. The measured crystal has half as many atoms in its primitive cell.", "The measured enthalpy of formation is −2.506 eV per atom, at 298 K, by drop solution calorimetry, for the crystal whose published structure has space group I4/m (Sereda et al., Physical Chemistry Chemical Physics, 2018).", "The measured magnetic order of its Ni atoms is antiferromagnetic, k = (1/2, 0, 1/2), by neutron diffraction, on a powder, at low temperature, for the crystal whose published structure has space group I4/m (Martínez‐Lope et al., European Journal of Inorganic Chemistry, 2003).", "The measured ordered moment of its Ni atoms is 1.88 μB, at 20 K, by neutron diffraction, on a powder, for the crystal whose published structure has space group I4/m (Eriksson et al., Ferroelectrics, 2006).", "The measured Néel temperature of its Ni atoms is 81.2 K, by neutron diffraction, on a powder, for the crystal whose published structure has space group I4/m (Martínez‐Lope et al., European Journal of Inorganic Chemistry, 2003).", "The measured heat capacity is 20.23 J/(K·mol of atoms), at 298.15 K, by relaxation and adiabatic calorimetry, for the crystal whose published structure has space group I4/m (Sereda et al., Physical Chemistry Chemical Physics, 2018).", "The measured standard entropy is 23.13 J/(K·mol of atoms), at 298.15 K, by relaxation and adiabatic calorimetry, for the crystal whose published structure has space group I4/m (Sereda et al., Physical Chemistry Chemical Physics, 2018).", "A measured enthalpy of formation is usually for about 298 K, and from the elements in their standard states. It includes zero-point motion and the heat that the compound and its elements take up from 0 K, which a calculated formation energy leaves out.", "A real order can be non-collinear, or repeat over a longer distance than any of the few arrangements that are calculated.", "An ordered moment that is measured by neutrons includes the orbital part, and in an antiferromagnet is lowered by zero-point fluctuations of the spins, while a calculated one is the spin within a sphere.", "Measured on Sr2NiMoO6 (I4/m): band gap 2.1 eV (nanostructure, optical absorption).", "Measured on Sr2NiMoO6 (I4/m): formation enthalpy -2418 kJ/mol (powder, 298.15 K, drop solution calorimetry).", "Measured on Sr2NiMoO6 (I4/m): volume 12.16 Å³/atom (diffraction)."], "notes_on_the_results": {"notes": ["Through its 12 O, Sr shares faces with 6 Sr, 4 Ni and 4 Mo, and corners with 12 Sr. Through its 6 O, Ni shares faces with 8 Sr, and corners with 6 Mo. Through its 6 O, Mo shares faces with 8 Sr, and corners with 6 Ni.", "Another structure of this formula, a measured one (COD 4031530) in space group I4/m, is level with the crystal, and has nearly the same volume.", "Occupations of the d shells' natural orbitals, out of 1 for each spin, with U = 2.7 eV on Mo and 2.4 eV on Ni: Ni, majority 1.00, 0.99 × 4 and minority 0.99 × 3, 0.15 × 2; Mo, 0.42 × 2, 0.39, 0.38 × 2 in both spins."]}, "run_times": {"relaxation_and_ground_state": ["The learned potential PET-OMat, first guess at the structure, which DFT may not use (20 atoms): 13 s on 4 vCPUs (AMD EPYC).", "r²SCAN+U single point, 4 runs (20 atoms): from 9 s (36 k-points, light settings) to 19 s (36 k-points, spin-polarised) on 4 vCPUs (AMD EPYC), summing to 60 s.", "r²SCAN+U single point, 7 runs (spin-polarised, light settings): from 8 s (20 atoms, 36 k-points) to 19 s (40 atoms, 16 k-points) on 16 vCPUs (AMD EPYC), summing to 1.7 min.", "r²SCAN+U relaxation, 4 runs (spin-polarised): from 12 s (20 atoms, 36 k-points, 6 steps) to 54 s (40 atoms, 80 k-points, 4 steps) on 16 vCPUs (AMD EPYC), summing to 1.8 min.", "r²SCAN+U single point with band energies, 2 runs (40 atoms, 80 k-points, spin-polarised): 56 s (bands at 20 k-points) and 98 s (bands at 61 k-points) on 16 vCPUs (AMD EPYC).", "Together these used 1.7 vCPU-hours."]}}